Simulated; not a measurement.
{"formula": "CrRh4CuAl2", "space_group": "P4/mmm", "property": "plasma frequency and Fermi velocity", "method": {"name": "r²SCAN", "program": "The DFT code and BoltzTraP2 26.3.1", "known_error": "In our tests on 28 metals, its plasma frequencies missed the measured ones by 13% in the median and were mostly too high, most of all in the magnets Fe and FeSn, at 1.7 and 2.6 times the measured."}, "notes": ["BoltzTraP2 interpolated the bands from 432 irreducible k-points. The sums over the Fermi surface are at 300 K, without spin–orbit coupling. The plasma frequency is Drude's, unscreened. All electrons are taken to have one mean free path λ, which isn't calculated. Correlations that make electrons heavier are left out.", "These are the figures of the magnetic order that is given, and can change much with that order.", "The remaining notes are on the crystal's structure and ground state.", "r²SCAN puts the magnetic metals Cr, Fe and Co too low in energy beside many of their compounds, so one that has been made can seem unstable, most of all where that element is among its competing phases.", "r²SCAN can give a metal moments that are too large, or that the real one lacks, and can choose the wrong order."], "values": {"plasma_frequency_eV": 3.06, "rms_fermi_velocity_1e5_m_per_s": 3.71, "resistivity_times_mean_free_path_1e-16_ohm_m2": 21.1, "lowest_plasma_frequency_eV": 3.04, "highest_plasma_frequency_eV": 3.09, "resistivity_times_mean_free_path_along_best_axis_1e-16_ohm_m2": 19.5, "resistivity_times_mean_free_path_along_worst_axis_1e-16_ohm_m2": 22.1}, "structure": {"cell": {"a": 4.194, "c": 5.99}, "sites": [["Cr", "1a", 0, 0, 0], ["Rh", "4i", 0, 0.5, 0.2491], ["Cu", "1d", 0.5, 0.5, 0.5], ["Al", "1b", 0, 0, 0.5], ["Al", "1c", 0.5, 0.5, 0]], "relaxed_in": "r²SCAN", "starting_structure": "a calculated one from the Open Quantum Materials Database"}, "ground_state": {"method": "r²SCAN", "program": "dft", "energy_above_hull_meV_per_atom": 13, "magnetic_order": "antiferromagnetic"}, "notes_on_the_results": {"notes": ["The plasma frequency is 3.04 eV in the ab plane and 3.09 along c, with a root mean square of 3.06. On their own k-mesh, these sums have 0.34 states per eV and atom at the Fermi level.", "The resistivity times λ is 22.1 × 10⁻¹⁶ Ω m² in the ab plane and 19.5 along c, with a harmonic mean of 21.1."]}, "run_times": {"this_property": ["r²SCAN single point with band energies, 6 runs (16 atoms, 420 k-points, spin-polarised): from 20 s (bands at 80 k-points) to 67 s (bands at 320 k-points) on 16 vCPUs, summing to 5.0 min.", "BoltzTraP2, band interpolation and Boltzmann transport, 3 runs (16 atoms, 18 bands): from 4 s (80 irreducible k-points) to 9 s (432 irreducible k-points) on 4 vCPUs (Intel Xeon), summing to 18 s.", "Together these used 80 vCPU-minutes."]}}